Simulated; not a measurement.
{"formula": "CrSnGeO6", "space_group": "P4_2nm", "property": "infrared spectrum", "method": {"name": "r²SCAN+U (U = 1 eV on Cr), from the harmonic vibrations at Γ and the Born charges, with those charges from Berry phases, and with the electronic permittivity in HSE06", "program": "dft", "known_error": "In our tests of r²SCAN on 200 measured infrared and Raman lines of 41 crystals, half of the frequencies were within 1.6% and nine in ten within 7%, soft ones worst, but no intensity was compared with a measurement; none of those tests was on a magnet."}, "notes": ["In our tests HSE06's electronic permittivity was 5% below the measured one in MnO, and 7 to 25% below PBEsol+U's in four oxides.", "By symmetry, the optical modes are 3B1 + 9B2, seen in Raman spectra alone; 8A1 + 14E, seen in both Raman and infrared spectra; and 3A2, seen in neither.", "Only a few kinds of bond are examined in naming a mode's motion, so it may also stretch others.", "The lines are at their harmonic, transverse frequencies. Stability away from Γ wasn't calculated. Intensities are areas, averaged over directions and for a mole of the formula as it's written. A relative one has the largest as 100, and is null where symmetry forbids the line. Brackets give the direction of the field that is absorbed. Only the main shares of the kinetic energy are given.", "The values leave out spin–orbit coupling.", "The remaining notes are on the crystal's structure and ground state.", "r²SCAN+U can choose the wrong magnetic order, or give one to a crystal that really has none."], "caution": "The crystal's structure or ground state is in some doubt; see the notes after the results.", "structure": {"cell": {"a": 4.521, "c": 9.034}, "sites": [["Cr", "2a", 0, 0, 0], ["Sn", "2a", 0, 0, 0.3318], ["Ge", "2a", 0, 0, 0.6669], ["O", "4c", 0.1833, 0.1833, 0.8306], ["O", "4c", 0.2022, 0.2022, 0.5091], ["O", "4c", 0.2043, 0.2043, 0.1575]], "relaxed_in": "r²SCAN+U (U = 1 eV on Cr)", "starting_structure": "a calculated one from the Alexandria database"}, "values": {"infrared_active_lines": 22, "strongest_line_cm-1": 457, "its_intensity_km_per_mol": 3250, "total_intensity_km_per_mol": 11349, "highest_polar_longitudinal_frequency_cm-1": 810, "lines": [{"frequency_cm-1": 98, "symmetry": "E (⊥ c)", "relative_intensity": 0, "raman_active": true, "kinetic_energy": "Sn 65%, Ge 22%"}, {"frequency_cm-1": 146, "symmetry": "B1", "relative_intensity": null, "raman_active": true, "kinetic_energy": "O 100%"}, {"frequency_cm-1": 161, "symmetry": "E (⊥ c)", "relative_intensity": 6, "raman_active": true, "kinetic_energy": "Ge 40%, Cr 37%"}, {"frequency_cm-1": 179, "symmetry": "B2", "relative_intensity": null, "raman_active": true, "kinetic_energy": "Sn 59%, Ge 23%"}, {"frequency_cm-1": 221, "symmetry": "E (⊥ c)", "relative_intensity": 16, "raman_active": true, "kinetic_energy": "Sn 51%, O 33%"}, {"frequency_cm-1": 228, "symmetry": "E (⊥ c)", "relative_intensity": 53, "raman_active": true, "kinetic_energy": "O 52%, Ge 40%"}, {"frequency_cm-1": 242, "symmetry": "A2", "relative_intensity": null, "raman_active": false, "kinetic_energy": "O 100%"}, {"frequency_cm-1": 269, "symmetry": "B2", "relative_intensity": null, "raman_active": true, "kinetic_energy": "Ge 50%, Sn 28%, O 18%"}, {"frequency_cm-1": 273, "symmetry": "A2", "relative_intensity": null, "raman_active": false, "kinetic_energy": "O 100%"}, {"frequency_cm-1": 281, "symmetry": "E (⊥ c)", "relative_intensity": 22, "raman_active": true, "kinetic_energy": "O 88%"}, {"frequency_cm-1": 296, "symmetry": "A1 (∥ c)", "relative_intensity": 0, "raman_active": true, "kinetic_energy": "Sn 53%, Ge 39%"}, {"frequency_cm-1": 319, "symmetry": "E (⊥ c)", "relative_intensity": 0, "raman_active": true, "kinetic_energy": "Cr 43%, O 33%, Ge 17%"}, {"frequency_cm-1": 330, "symmetry": "B2", "relative_intensity": null, "raman_active": true, "kinetic_energy": "Cr 58%, O 29%"}, {"frequency_cm-1": 331, "symmetry": "E (⊥ c)", "relative_intensity": 44, "raman_active": true, "kinetic_energy": "O 57%, Cr 34%"}, {"frequency_cm-1": 365, "symmetry": "B1", "relative_intensity": null, "raman_active": true, "kinetic_energy": "O 100%"}, {"frequency_cm-1": 366, "symmetry": "E (⊥ c)", "relative_intensity": 3, "raman_active": true, "kinetic_energy": "Cr 48%, Ge 21%, O 18%"}, {"frequency_cm-1": 376, "symmetry": "A1 (∥ c)", "relative_intensity": 7, "raman_active": true, "kinetic_energy": "Cr 46%, Ge 35%"}, {"frequency_cm-1": 377, "symmetry": "E (⊥ c)", "relative_intensity": 0, "raman_active": true, "kinetic_energy": "O 90%"}, {"frequency_cm-1": 421, "symmetry": "B1", "relative_intensity": null, "raman_active": true, "kinetic_energy": "O 100%"}, {"frequency_cm-1": 444, "symmetry": "A2", "relative_intensity": null, "raman_active": false, "kinetic_energy": "O 100%"}, {"frequency_cm-1": 457, "symmetry": "A1 (∥ c)", "relative_intensity": 100, "raman_active": true, "kinetic_energy": "O 62%, Cr 33%", "motion": "stretches Cr–O"}, {"frequency_cm-1": 472, "symmetry": "E (⊥ c)", "relative_intensity": 26, "raman_active": true, "kinetic_energy": "O 99%", "motion": "stretches Cr–O and Ge–O"}, {"frequency_cm-1": 515, "symmetry": "E (⊥ c)", "relative_intensity": 3, "raman_active": true, "kinetic_energy": "O 95%", "motion": "stretches Cr–O"}, {"frequency_cm-1": 543, "symmetry": "B2", "relative_intensity": null, "raman_active": true, "kinetic_energy": "O 98%", "motion": "stretches Ge–O"}, {"frequency_cm-1": 552, "symmetry": "E (⊥ c)", "relative_intensity": 4, "raman_active": true, "kinetic_energy": "O 99%"}, {"frequency_cm-1": 563, "symmetry": "A1 (∥ c)", "relative_intensity": 2, "raman_active": true, "kinetic_energy": "O 96%", "motion": "stretches Ge–O"}, {"frequency_cm-1": 591, "symmetry": "E (⊥ c)", "relative_intensity": 2, "raman_active": true, "kinetic_energy": "O 94%", "motion": "stretches Ge–O"}, {"frequency_cm-1": 612, "symmetry": "A1 (∥ c)", "relative_intensity": 0, "raman_active": true, "kinetic_energy": "O 99%"}, {"frequency_cm-1": 614, "symmetry": "B2", "relative_intensity": null, "raman_active": true, "kinetic_energy": "O 92%"}, {"frequency_cm-1": 626, "symmetry": "A1 (∥ c)", "relative_intensity": 0, "raman_active": true, "kinetic_energy": "O 100%"}, {"frequency_cm-1": 648, "symmetry": "E (⊥ c)", "relative_intensity": 59, "raman_active": true, "kinetic_energy": "O 90%"}, {"frequency_cm-1": 659, "symmetry": "B2", "relative_intensity": null, "raman_active": true, "kinetic_energy": "O 84%"}, {"frequency_cm-1": 688, "symmetry": "B2", "relative_intensity": null, "raman_active": true, "kinetic_energy": "O 90%"}, {"frequency_cm-1": 713, "symmetry": "B2", "relative_intensity": null, "raman_active": true, "kinetic_energy": "O 84%", "motion": "stretches Cr–O and Ge–O"}, {"frequency_cm-1": 742, "symmetry": "A1 (∥ c)", "relative_intensity": 0, "raman_active": true, "kinetic_energy": "O 99%", "motion": "stretches Ge–O and Cr–O"}, {"frequency_cm-1": 788, "symmetry": "A1 (∥ c)", "relative_intensity": 0, "raman_active": true, "kinetic_energy": "O 100%"}, {"frequency_cm-1": 810, "symmetry": "B2", "relative_intensity": null, "raman_active": true, "kinetic_energy": "O 100%"}]}, "ground_state": {"method": "r²SCAN+U", "program": "dft", "energy_above_hull_meV_per_atom": 61, "magnetic_order": "ferromagnetic", "kind_of_order_is_decided_in_this_method": false}, "notes_on_the_results": {"notes": ["The Born charges, as means over directions and each element's atoms, are 5.33 for Cr, 4.54 for Sn, 5.01 for Ge and −2.48 for O. A line's dipole needn't follow from the mean Born charges, since their principal values run from 4.02 to 6.52 for Cr and from −4.72 to −1.34 for O.", "The remaining notes are on the crystal's structure and ground state.", "The magnetic order is undecided, since the lowest states are too close to rank with confidence.", "The gap depends on the order: in r²SCAN+U and on the same k-points, another state, with opposed spins and no net moment, has a gap that is 0.25 eV wider.", "In our tests on oxides of tetravalent or pentavalent Cr, so narrow a gap in r²SCAN with a U was typically a quarter of HSE06's. So it may be several times too narrow, though the only one that we could set against measurement was too wide."]}, "run_times": {"this_property": ["r²SCAN+U finite-difference Γ-point phonons with their ground state (18 atoms, 192 k-points, spin-polarised): 7.3 min on 16 vCPUs (AMD EPYC).", "r²SCAN+U single point with Berry-phase polarisation, 22 runs (18 atoms, 256 k-points, spin-polarised): 14 to 54 s each on 16 vCPUs (AMD EPYC), summing to 13 min.", "HSE06 single point (18 atoms, 75 k-points, spin-polarised): 2.6 min on 16 vCPUs (AMD EPYC).", "HSE06 DFPT permittivity and Born charges with their ground state (18 atoms, 75 k-points, further k-points of its own for the field's response, spin-polarised): 4.3 min on 32 vCPUs (AMD EPYC).", "Together these used 8.3 vCPU-hours."]}}